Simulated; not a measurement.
{"formula": "Sc8Mo", "space_group": "I4/mmm", "property": "relaxed structure and formation energy", "method": {"name": "r²SCAN", "program": "dft", "known_error": "On alloys and other crystals with few anions or none in our tests, it missed measured formation enthalpies by 0.05 eV per atom and volumes by 1.5% on average. Its competing phases and elements may have used any of our builds. Put on one zero, their energies agreed within 0.13 meV per atom in nine of ten, but about one magnetic run in fifty ended in another state."}, "notes": ["A learned potential took the relaxation's first steps, and DFT finished it. No distortion of lower symmetry was looked for, except any that an order of spins or orbitals brings, so the crystal may be unstable against one.", "The hull is built from a list of measured and predicted phases of these elements, in the same method. Most of those were relaxed by a learned potential and then loosely by DFT, which in a few left the potential's cell as it was.", "In our tests the cohesive energies of 22 transition metals missed by 0.4 eV per atom on average, and a compound carries its elements' errors in proportion.", "The states at the Fermi level are averaged over about 0.1 eV.", "A label such as Sc1 counts that element's sites, in the structure's order.", "The formation energy is relative to hcp Sc (ferromagnetic in r²SCAN, unlike the real metal; the moments lower that metal by about 40 meV per Sc atom) and bcc Mo.", "Our list of phases has no other structure of this formula, so none was compared.", "r²SCAN can give a metal moments that are too large, or that the real one lacks, and can choose the wrong order."], "caution": "Some of these results are doubtful; see the notes after them.", "values": {"formation_energy_eV_per_atom": 0.141, "energy_above_hull_meV_per_atom": 141, "cohesive_energy_eV_per_atom": 4.06, "band_gap_eV": 0.0, "states_at_fermi_level_per_eV_per_atom": 1.06, "unenhanced_sommerfeld_coefficient_mJ_per_K2_per_mol_of_atoms": 2.51, "density_g_per_cm3": 3.62, "volume_Å3_per_atom": 23.23, "magnetic_order": "antiferromagnetic", "kind_of_order_is_decided_in_this_method": false, "net_moment_μB_per_formula_unit": 0.0, "dimensions_of_bonding": 3, "is_polar": false, "nearest_neighbours_Å": {"Sc–Sc": 2.95, "Sc–Mo": 3.0}, "neighbours": {"Sc1": "10 Sc at 2.95 to 3.43 Å and 2 Mo at 3.14 Å [cuboctahedron]", "Sc2": "1 Mo at 3.00 Å and 11 Sc at 3.17 to 3.43 Å [cuboctahedron]", "Mo": "12 Sc (4 at 3.00 and 8 at 3.14 Å) [cuboctahedron]"}, "lowest_mixture_of_other_formulas": [{"formula": "Sc", "share_of_atoms": 0.889}, {"formula": "Mo", "share_of_atoms": 0.111}], "energy_above_that_mixture_meV_per_atom": 141}, "structure": {"cell": {"a": 9.428, "c": 4.705}, "sites": [["Sc", "8h", 0.3436, 0.3436, 0], ["Sc", "8i", 0.3182, 0, 0], ["Mo", "2a", 0, 0, 0]], "relaxed_in": "r²SCAN", "before_relaxation": {"source": "a calculated one from the Alexandria database", "space_group": "I4/mmm", "cell": {"a": 9.426, "c": 4.612}, "sites": [["Sc", "8h", 0.343, 0.343, 0], ["Sc", "8i", 0.3202, 0, 0], ["Mo", "2a", 0, 0, 0]]}}, "notes_on_the_results": {"notes": ["The magnetic order is undecided, since the lowest states are too close to rank with confidence."]}, "run_times": {"relaxation_and_ground_state": ["The learned potential PET-MAD, first guess at the structure, which DFT may not use (9 atoms): 17 s on 4 vCPUs (Intel Xeon).", "r²SCAN single point, 5 runs: from 14 s (9 atoms, 160 k-points, light settings) to 44 s (18 atoms, 80 k-points, spin-polarised, light settings) on 4 vCPUs (Intel Xeon), summing to 2.4 min.", "r²SCAN single point, 3 runs (spin-polarised): from 9 s (18 atoms, 80 k-points, light settings) to 62 s (18 atoms, 324 k-points) on 16 vCPUs, summing to 97 s.", "r²SCAN relaxation, 2 runs (spin-polarised, 5 steps): 18 s (18 atoms, 90 k-points) and 19 s (9 atoms, 180 k-points) on 16 vCPUs (AMD EPYC).", "r²SCAN single point, 2 runs (spin-polarised, light settings): 50 s (18 atoms, 96 k-points) and 5.6 min (36 atoms, 48 k-points) on 16 vCPUs (AMD EPYC).", "r²SCAN single point with band energies (18 atoms, 324 k-points, bands at 77 k-points, spin-polarised): 2.6 min on 16 vCPUs (Intel Xeon).", "Together these used 3.2 vCPU-hours."]}}